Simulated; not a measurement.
{"material": "amorphous C₅₆Si₄₄ at 2.537 g/cm³", "nominal_atomic_percent": {"C": 56.0, "Si": 44.0}, "how_its_cells_were_made": "Learned potentials (NEPs) cooled 6 melts of about 100 atoms (starting temperature 3700 to 4000 K) at 8.1 to 35 K/ps, at the stated density. Of several coolings of each, the amorphous one of lowest energy was annealed by the learned potential PET-MAD. The amorphous ones were 6 from the NEP fitted to PBEsol. VASP, in r²SCAN+rVV10 without spin, then relaxed each glass's atoms at 0 K. Springs hindered gas molecules from forming while it was hot. The density is an input. So fast a quench leaves far more dangling bonds than a real film has, and the composition may really crystallise or unmix.", "cell": "Number 2 of 6. One cell's values scatter about the glass's.", "atoms_in_the_cell": {"C": 56, "Si": 44}, "structure": {"method": "A learned potential's quench, last relaxed in r²SCAN+rVV10 by our DFT code.", "cubic_cell_side_angstrom": 10.77, "positions_angstrom": {"C": [[2.41, 0.33, 4.62], [8.48, 9.36, 3.17], [6.44, 6.86, 1.18], [10.22, 1.39, 9.7], [1.69, 1.99, 7.43], [9.71, 0.6, 6.46], [2.3, 7.02, 1.07], [3.93, 0.26, 7.17], [6.74, 4.66, 7.23], [2.72, 7.84, 10.67], [4.29, 3.76, 0.92], [9.84, 9.78, 6.45], [1.65, 5.09, 7.59], [3.97, 5.38, 3.48], [9.73, 3.4, 1.77], [4.69, 2.29, 3.43], [4.41, 3.74, 8.48], [1.17, 6.2, 0.7], [7.01, 4.31, 10.33], [8.2, 0.65, 0.71], [7.8, 1.62, 3.69], [10.39, 0.77, 3.14], [1.92, 3.1, 2.59], [3.38, 8.02, 3.95], [1.13, 6.28, 10.04], [1.05, 5.83, 4.3], [9.27, 6.48, 2.28], [2.01, 7.29, 9.48], [5.25, 9.45, 9.48], [10.76, 9.24, 0.34], [9.24, 7.15, 5.12], [9.32, 7.5, 8.96], [6.8, 4.44, 2.75], [5.48, 10.2, 3.68], [10.38, 2.99, 4.72], [9.37, 4.18, 4.51], [5.58, 1.48, 9.68], [2.43, 0.3, 9.9], [7.08, 8.33, 6.93], [9.42, 5.1, 10.11], [4.94, 0.98, 7.0], [0.4, 8.74, 3.62], [1.36, 7.65, 6.4], [5.17, 7.35, 1.25], [6.4, 7.18, 4.17], [8.34, 3.98, 10.28], [2.54, 10.54, 2.17], [7.07, 3.3, 7.57], [5.49, 6.69, 9.2], [8.28, 10.35, 8.96], [4.34, 6.78, 6.8], [8.36, 2.78, 7.71], [9.57, 3.42, 7.36], [8.76, 6.41, 9.58], [7.6, 5.47, 6.57], [1.65, 3.39, 9.9]], "Si": [[5.59, 8.05, 7.92], [0.21, 8.27, 9.41], [0.1, 2.37, 6.52], [9.95, 5.91, 3.96], [1.95, 9.91, 0.48], [3.64, 9.86, 3.66], [9.92, 8.34, 2.18], [7.52, 7.08, 5.69], [3.68, 6.98, 2.4], [6.71, 8.93, 3.63], [9.53, 10.57, 10.41], [0.62, 5.88, 6.23], [8.63, 0.36, 2.51], [0.46, 4.77, 9.21], [5.58, 2.36, 8.01], [6.93, 6.19, 10.2], [4.6, 7.91, 10.35], [9.36, 1.34, 4.74], [8.53, 8.93, 7.8], [8.2, 3.45, 3.18], [4.17, 0.2, 9.37], [1.63, 7.64, 4.5], [5.04, 3.95, 2.67], [5.13, 5.39, 7.9], [2.57, 3.56, 8.2], [4.58, 6.79, 4.79], [2.57, 3.48, 0.77], [7.26, 6.18, 2.68], [2.55, 6.79, 7.58], [9.03, 1.11, 8.17], [0.75, 9.26, 7.16], [1.25, 1.61, 9.32], [2.27, 4.7, 3.56], [0.15, 2.58, 2.95], [3.03, 1.56, 3.18], [9.67, 8.86, 4.75], [9.29, 4.85, 6.28], [6.81, 0.06, 10.03], [2.2, 0.38, 6.51], [9.14, 2.38, 0.22], [10.12, 5.23, 1.16], [5.35, 3.34, 10.3], [1.09, 10.45, 3.39], [6.0, 1.16, 3.71]]}}, "density": {"method": "It's an input.", "g_per_cm3": 2.54}, "pressure": {"method": "The static pressure at that density, in r²SCAN+rVV10 by our DFT code.", "known_error": "It was within 1.5 GPa of VASP's in 19 films. It depends on the quench, and isn't a prediction of a deposited film's stress.", "gpa": -7.6}, "thermal_conductivity": {"method": "Calculated by the harmonic theory of Allen and Feldman, in r²SCAN+rVV10 without spin, by our plane-wave PAW DFT code. That relaxed the cell's atoms again at its volume, to 0.003 eV/Å, and found its force constants by perturbation theory, at 500 eV and the k-point (¼, ¼, ¼). They were interpolated to 4×4×4 wavevectors. The long-ranged forces of the Born charges are left out in this cell, where the filled and empty levels at that k-point, which may be a defect's, lie within 0.5 eV, and the levels there are smeared by 0.05 eV. A mode's diffusivity sums its couplings to the others by the heat flux, and we gave that sum's delta function a Gaussian's standard deviation of 1.7 meV, which is four spacings of the lower half of the modes. The modes have Bose–Einstein statistics, and the structure is frozen at every temperature. Anharmonicity, the long free paths of sound waves, any electrons' heat and a film's interfaces are left out.", "known_error": "It failed its check, and can read far too low. For 17 films of silicon nitride, silicon and carbon at room temperature, it gave a median 0.7 of the measured value, and 0.4 to 1.0 for eight in ten. It told them apart no better than one constant does. Hydrogenated silicon came out at a third of the measured value, and a bulk diamond-like carbon at under a tenth. Three carbon films read 0.8 to 1.5 at room temperature, and 0.4 to 0.9 at 100 K.", "cautions": ["Some of these results are doubtful; see the notes after them."], "at_300_k_w_per_m_k": 1.21, "along_x_y_and_z_at_300_k_w_per_m_k": [1.4, 1.26, 0.966], "by_temperature_w_per_m_k": {"100 K": 0.503, "150 K": 0.788, "200 K": 0.985, "250 K": 1.12, "300 K": 1.21, "400 K": 1.32, "500 K": 1.38, "600 K": 1.41}, "notes_on_the_results": {"cautions": ["In this cell, halving or doubling the Gaussian changes the value at 300 K by 11%.", "In this cell, halving or doubling the Gaussian changes the value at 100 K by 23%."]}}, "run_times": ["r²SCAN+rVV10 relaxation, perturbation theory and Allen–Feldman sums in our DFT code (100 atoms): 524 s on 16 vCPUs (AMD EPYC)."]}